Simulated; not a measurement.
{"formula": "SrCa3Ge2", "space_group": "Pmc2_1", "property": "point defect", "of": {"defect": "Mn on Ca's site", "site": ["Ca", "2a", 0, 0.33, 0.3693]}, "method": {"name": "r²SCAN supercell at one k-point, searched from several starting structures in PBEsol, corrected for its size, and set against HSE06's band edges", "program": "VASP 6.6.1, with our DFT code for the band edges and the permittivity, and pydefect 0.10.1 for the correction", "known_error": "Twenty-nine levels of Ti to Cu, nearly all in tetrahedral semiconductors, were 0.2 eV from measured ones on average, but both in gaps of over 3.5 eV were 0.8 too high; formation energies were 0.5 eV off for Schottky and Frenkel pairs, nearly all in halides, and a like calculation of neutral oxygen vacancies was 0.8 eV off."}, "notes": ["Where Mn has a partly filled d or f shell, its levels are less sure, since r²SCAN misplaces such a shell.", "Only the nearest neighbours are listed, so longer bonds may be left out."], "values": {"host_band_gap_eV": 0.82, "stable_charges": [0], "transition_levels": [], "formation_energy_with_fermi_level_at_valence_band_top_eV": {"0": 0.71}, "formation_energy_with_fermi_level_in_mid_gap_eV": 0.71, "growth_for_these_energies": {"favours_the_defect": "most", "chemical_potentials_from_elements_at_0_K_eV": {"Mn": 0.0, "Ca": -0.31}, "in_equilibrium_with": ["the phases into which the crystal would decompose, in its place", "solid Ca₂Ge from the Materials Project", "solid CaMnGe from the Materials Project"]}, "unpaired_electrons": {"0": 5}}, "structure": {"cell": {"a": 4.894, "b": 9.051, "c": 7.909}, "sites": [["Sr", "2a", 0, 0.071, 0], ["Ca", "2a", 0, 0.33, 0.3693], ["Ca", "2b", 0.5, 0.1798, 0.6684], ["Ca", "2b", 0.5, 0.4262, 0.0429], ["Ge", "2a", 0, 0.3563, 0.7557], ["Ge", "2b", 0.5, 0.1489, 0.2795]], "relaxed_in": "r²SCAN", "starting_structure": "a calculated one from the Alexandria database"}, "ground_state": {"method": "r²SCAN", "program": "our DFT code", "energy_above_hull_meV_per_atom": 6, "magnetic_order": "none"}, "notes_on_the_results": {"notes": ["Charges from +3 to −1 were calculated, in a supercell of 48 atoms whose images lie 12.0 Å apart. There, at one mean-value k-point, away from Γ, VASP relaxed 31 defect structures with PBEsol, and then, with r²SCAN, the best at each charge that the defect held. A relaxation stops, often at its first step in the second functional, once it is predicted to gain under 4 meV more in the first or 8 meV in the second, and that gain is counted. One that runs out of steps may have up to 50 meV left. The size correction (after Kumagai and Oba) uses a static permittivity of 23 to 26 by axis. Of three sites it is on the one that is lowest at a charge of +3, by 0.15 and 1.38 eV in PBEsol. Its other charges were started only there, and on another site its levels may differ.", "Aligned by the mean electrostatic potential, HSE06's valence-band top lies 0.09 eV below r²SCAN's, and its conduction-band bottom 0.04 eV above r²SCAN's, whose gap is 0.69 eV with the supercell's settings. Unless it is said below, a deep level stays put while those edges move, so its depth changes by that edge's shift.", "The defect is neutral at every Fermi level, with no level in the gap.", "At a charge of 0, with five unpaired electrons and 97% of the atoms' spin on one Mn, it has 4 Ge at 2.83 to 2.93 Å and 2 Ca at 3.42 Å, where Ca had 4 Ge at 2.98 to 3.07 Å and 2 Ca at 3.57 Å.", "These energies put the crystal 6 meV per atom above its competing phases of other formulas, which is within the functional's error, so it is taken as level with them, which narrows the chemical potentials' range or fixes them.", "These further numbers aren't settled. A state at a charge of +1 isn't counted, since some of the charge is in a band. If it is counted, then by r²SCAN's own states, at +3, +2, +1, 0 and −1, (+1/0) lies 0.01 eV above the valence-band top. A carrier in a wide orbital is counted from its band edge there, and moves with it from r²SCAN to HSE06. The energy of so spread a hole depends on the cell. At its one k-point, the perfect crystal's highest filled level lies 0.07 eV below the valence-band top.", "Elemental Mn is taken as antiferromagnetic, body-centred cubic δ-Mn. That came out below α-Mn, the real form at room temperature, in the collinear magnetic orders that we calculated.", "The remaining notes are on the crystal's structure and ground state.", "At its size, the gap in r²SCAN is typically 20 to 40% too narrow, by our tests, and can be under half the real one."]}, "run_times": {"this_property": ["Our DFT code, r²SCAN single point (12 atoms, 45 k-points): 31 s on 4 vCPUs (Intel Xeon).", "Our DFT code, HSE06 single point with band energies (12 atoms, 54 k-points, bands at 2 k-points): 3.1 min on 16 vCPUs (AMD EPYC).", "Our DFT code, r²SCAN single point with band energies (12 atoms, 72 k-points, bands at 4 k-points): 28 s on 4 vCPUs (Intel Xeon).", "Our DFT code, r²SCAN DFPT Γ-point phonons, permittivity and Born charges with their ground state (12 atoms, 108 k-points, further k-points of its own for the field's response): 2.1 min on 16 vCPUs (AMD EPYC).", "pydefect, finite-size charge corrections, 32 runs: 2 to 3 s each on 4 vCPUs, summing to 66 s.", "Its runs, timed or not, include those on the perfect crystal, and any on an element, but not those behind its hull of competing phases."]}}